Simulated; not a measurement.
{"formula": "Tl3Ce3PaS8", "space_group": "R-3m", "property": "electric field gradients and quadrupole couplings", "method": {"name": "r²SCAN+rVV10", "program": "dft", "known_error": "In our tests on 74 crystals, none a known magnet or with a U, 83 quadrupole couplings lay typically 10% from the measured ones, but small ones can be far off, and in four salts with nearly degenerate d orbitals Fe's Mössbauer splittings were mostly 1.6 to 3 times too large."}, "notes": ["The gradients are for atoms at rest. Vzz is the tensor's principal value of largest size. A coupling is the size of eQVzz/h, for the isotope's tabulated quadrupole moment Q (Stone, IAEA, INDC(NDS)-0833, 2021). A site's number counts its element's sites in the structure's order.", "Spin–orbit coupling is left out, which can move the gradients at and beside Tl, Ce and Pa. In our tests it moved some heavy elements' by next to nothing, and Bi's in Bi₂Se₃ by over half.", "We haven't compared a gradient at Tl with measurement, so the known error doesn't cover it.", "The gradients are those of the magnetic state, whose order, uneven filling of the orbitals or slight distortion can give a site a gradient or an asymmetry that the structure's symmetry forbids. Where it makes a site's atoms differ, the largest is given. An NQR line leaves out the hyperfine field of that order, which would split it.", "The remaining notes are on the crystal's structure and ground state.", "Few compounds of Pa have been made, so a missing competing phase is likelier than usual.", "r²SCAN leaves the 4f electron of trivalent Ce at the Fermi level, which can make an insulator a metal. A partly filled 4f shell has several states in r²SCAN, and a calculation can end in one that is up to 0.1 eV per atom above the lowest.", "A partly filled 5f shell has several states in r²SCAN, and a calculation can end in one that is up to 0.1 eV per atom above the lowest, with another gap and another ranking of the magnetic orders.", "r²SCAN puts the filled 5f levels of protactinium too high and the empty ones too low, so the real gap may be much wider than r²SCAN's.", "With spin–orbit coupling a gap in r²SCAN+rVV10 is usually too narrow, so it needn't be nearer the real one than the gap without.", "r²SCAN+rVV10 can choose the wrong magnetic order, or give one to a crystal that really has none."], "caution": "The crystal's structure or ground state is in some doubt; see the notes after the results.", "structure": {"cell": {"a": 8.352, "c": 22.153}, "sites": [["Tl", "9d", 0.5, 0, 0.5], ["Ce", "9e", 0.5, 0, 0], ["Pa", "3a", 0, 0, 0], ["S", "6c", 0, 0, 0.2651], ["S", "18h", 0.1598, 0.8402, 0.0666]], "relaxed_in": "r²SCAN+rVV10", "starting_structure": "a calculated one from the Alexandria database"}, "values": {"sites": {"Tl": {"Vzz_1e21_V_per_m2": -6.17, "asymmetry": 0.22}, "Ce": {"Vzz_1e21_V_per_m2": null}, "Pa": {"Vzz_1e21_V_per_m2": null}, "S1": {"Vzz_1e21_V_per_m2": 1.5, "asymmetry": 0.0, "Vzz_axis": "along c", "isotope": "33S", "quadrupole_coupling_size_MHz": 2.52, "highest_NQR_line_MHz": 1.26}, "S2": {"Vzz_1e21_V_per_m2": -1.9, "asymmetry": 0.78, "Vzz_axis": "towards a neighbouring Pa", "isotope": "33S", "quadrupole_coupling_size_MHz": 3.18, "highest_NQR_line_MHz": 1.75}}}, "ground_state": {"method": "r²SCAN+rVV10", "program": "dft", "energy_above_hull_meV_per_atom": 49, "magnetic_order": "antiferromagnetic", "kind_of_order_is_decided_in_this_method": false}, "notes_on_the_results": {"notes": ["In 10²¹ V/m², Vzz comes out as +6.33 (asymmetry 0.02) at Ce and +13.7 (asymmetry 0.00) at Pa. That isn't given as a value, since the f shell may be partly filled, and this calculation can't be relied on for which of its orbitals are filled.", "By Löwdin's projections, S1's p orbital along the axis of Vzz holds 1.54 electrons, and the two across it 1.58 each on average; S2's p orbital along the axis of Vzz holds 1.58 electrons, and the two across it 1.54 each on average. These counts move charge from anions to cations, so they compare only between sites with like neighbours, and to about 0.03 electron. In our tests an imbalance of under 0.2 electron followed the gradient poorly.", "The remaining notes are on the crystal's structure and ground state.", "The ground state's moments on protactinium are the spins alone, without the orbital moments that spin–orbit coupling brings. The real moments on protactinium, and their order, may be quite different, or they may vanish.", "The ground state's band edges weren't searched for again with spin–orbit coupling, so its gap with that may be too wide."]}, "run_times": {"this_property": ["r²SCAN+rVV10 single point with electric field gradients (30 atoms, 49 k-points, spin-polarised): 10 min on 16 vCPUs (Intel Xeon).", "r²SCAN+rVV10 single point (30 atoms, 49 k-points, spin-polarised): 8.9 min on 16 vCPUs (Intel Xeon).", "Together these used 5.1 vCPU-hours."]}}